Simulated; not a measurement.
{"formula": "NbC2H6SeCl5", "space_group": "Cmc2_1", "property": "relaxed structure and formation energy", "method": {"name": "r²SCAN+rVV10", "program": "dft", "known_error": "On molecular and organic crystals with hydrogen in our tests, none with a Hubbard U, it put 14 formation energies 0.1 eV per atom below their measured enthalpies, and made volumes 5% too small, on average. Its competing phases and elements may have used any of our builds. Put on one zero, their energies agreed within 0.13 meV per atom in nine of ten, but about one magnetic run in fifty ended in another state."}, "notes": ["A learned potential took the relaxation's first steps, and DFT finished it. No distortion of lower symmetry was looked for, except any that an order of spins or orbitals brings, so the crystal may be unstable against one.", "The hull is built from a list of measured and predicted phases of these elements, in the same method. Most of those were relaxed by a learned potential and then loosely by DFT, which in a few left the potential's cell as it was.", "In our tests the cohesive energies of 22 transition metals missed by 0.4 eV per atom on average, and a compound carries its elements' errors in proportion.", "The formation energy leaves out zero-point energy, which matters with so much hydrogen.", "The cohesive energy is relative to free atoms, and not to free molecules.", "A label such as H1 counts that element's sites, in the structure's order.", "Our list of phases has no other structure of this formula, so none was compared."], "caution": "Some of these results are doubtful; see the notes after them.", "values": {"formation_energy_eV_per_atom": -0.74, "energy_above_hull_meV_per_atom": 20, "cohesive_energy_eV_per_atom": 3.77, "band_gap_eV": 1.88, "gap_is_direct": false, "least_direct_gap_eV": 1.89, "density_g_per_cm3": 2.48, "volume_Å3_per_atom": 16.93, "magnetic_order": "none", "dimensions_of_bonding": 0, "is_polar": true, "nearest_neighbours_Å": {"C–H": 1.09, "C–Se": 1.95, "Nb–Cl": 2.31}, "neighbours": {"Nb": "5 Cl (1 at 2.31, 3 at 2.33 and 1 at 2.35 Å) and 1 Se at 2.84 Å [NbCl₅Se octahedron, angles 82 to 98°]", "C": "3 H at 1.09 Å and 1 Se at 1.95 Å", "H1, H2 and H3": "1 C at 1.09 Å", "Se": "2 C at 1.95 Å (95° apart) and 1 Nb at 2.84 Å", "Cl1, Cl2, Cl3 and Cl4": "1 Nb at 2.31 to 2.35 Å"}, "lowest_mixture_of_other_formulas": [{"formula": "CH4", "space_group": "I-43m", "share_of_atoms": 0.5, "formation_energy_eV_per_atom": -0.258, "structure_is_from": "the Materials Project"}, {"formula": "NbCl5", "space_group": "C2/m", "share_of_atoms": 0.4, "formation_energy_eV_per_atom": -1.579, "structure_is_from": "the Materials Project"}, {"formula": "Se", "share_of_atoms": 0.067}, {"formula": "C", "share_of_atoms": 0.033}], "energy_above_that_mixture_meV_per_atom": 20}, "measured": ["Measured at 120 K: a = 7.999 Å, b = 11.924 Å and c = 10.796 Å (Jura et al., Dalton Transactions, 2009; COD 7024384). The relaxed volume is 1.3% smaller. In the measured cell, the relaxed fractional coordinates put every atom but H within 0.06 Å of its measured place, and every H within 0.17 Å. A measured place of H is often rough, above all where it was found with X-rays, which hardly see H and put it too near the atom that it is bonded to.", "Measured: volume 17.16 Å³/atom (120 K, diffraction)."], "structure": {"cell": {"a": 7.983, "b": 11.837, "c": 10.752}, "sites": [["Nb", "4a", 0, 0.2058, 0], ["C", "8b", 0.1804, 0.4459, 0.1946], ["H", "8b", 0.1637, 0.3787, 0.2625], ["H", "8b", 0.1724, 0.4709, 0.7372], ["H", "8b", 0.2019, 0.0638, 0.645], ["Se", "4a", 0, 0.4361, 0.0731], ["Cl", "4a", 0, 0.017, 0.9468], ["Cl", "4a", 0, 0.1744, 0.2142], ["Cl", "4a", 0, 0.2773, 0.7966], ["Cl", "8b", 0.211, 0.2678, 0.5038]], "relaxed_in": "r²SCAN+rVV10", "before_relaxation": {"source": "a measured one from the Crystallography Open Database", "space_group": "Cmc2_1", "cell": {"a": 7.999, "b": 11.924, "c": 10.796}, "sites": [["Nb", "4a", 0, 0.2058, 0], ["C", "8b", 0.1807, 0.4433, 0.1926], ["H", "8b", 0.1704, 0.3824, 0.253], ["H", "8b", 0.1743, 0.4844, 0.7354], ["H", "8b", 0.2117, 0.0628, 0.6498], ["Se", "4a", 0, 0.4327, 0.0724], ["Cl", "4a", 0, 0.0201, 0.944], ["Cl", "4a", 0, 0.1739, 0.2119], ["Cl", "4a", 0, 0.2796, 0.8002], ["Cl", "8b", 0.2127, 0.2692, 0.5036]]}}, "notes_on_the_results": {"notes": ["The strongest bonds, judged by their lengths, form separate NbC₂H₆SeCl₅ groups, and the shortest contact between those is H–Cl at 2.75 Å. Between atoms other than H it is Cl–Cl at 3.37 Å.", "The formation energy is relative to bcc Nb, graphite, H₂ molecules, trigonal Se and Cl₂ molecules.", "No moments survive from a start with parallel spins.", "The band gap is indirect, from Γ to the zone-boundary point k = (0, 1, 0). The least direct gap lies at Γ. Here k is in the reciprocal axes of the conventional cell.", "In our tests on crystals of molecules, so narrow a gap in r²SCAN+rVV10 was typically 25 to 40% narrower than HSE06's."]}, "run_times": {"relaxation_and_ground_state": ["The learned potential PET-MAD, first guess at the structure, which DFT may not use (30 atoms): 13 s on 4 vCPUs (AMD EPYC).", "r²SCAN+rVV10 single point (30 atoms, 18 k-points, spin-polarised): 18 s on 16 vCPUs (AMD EPYC).", "r²SCAN+rVV10 relaxation, 2 runs (30 atoms): 18 s (96 k-points, 2 steps) and 28 s (18 k-points, 10 steps) on 16 vCPUs (AMD EPYC).", "r²SCAN+rVV10 single point with band energies, 2 runs (30 atoms, 24 k-points): 13 s (bands at 8 k-points) and 18 s (bands at 42 k-points) on 16 vCPUs (AMD EPYC).", "Together these used 26 vCPU-minutes."]}}